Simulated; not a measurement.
{"series": "Ions by the loss of I from SiI(OMe)ₙ, in the gas", "what_changes": "the number of OMe ligands, n", "about": "These values are gathered from the members' own records, and the series may have further members that aren't given here. A pair of members is compared in the methods that have both. The methods disagree on it if two put it in opposite orders, each by more than any stated margin, and it's otherwise too close to tell if one is within that margin. Signs are counted likewise. A percentage is null where the mean size is within the margin. Agreement between methods doesn't show that they're right.", "quantities": [{"quantity": "the threshold at 0 K of dissociative attachment, with the electron on what is lost, in eV", "methods_and_checks": ["A threshold is the least energy that an electron has to bring for the parts at rest, with no barrier or resonance calculated, and a negative one means that the step gives out energy. Single points in PySCF, in a triple-zeta basis with diffuse functions (quadruple zeta for CCSD(T)), on ωB97X-D3(BJ) structures, with a shared spin–orbit shift and, unless the value is vertical, zero-point energy. A member may never have been made. Each ion has the lowest form that any start reached. Other isomers weren't searched for, and may lie lower. Thresholds of attachment aren't checked against measurements."], "members": [{"member": "e⁻ + SiI → Si + I⁻", "ωB97M-V": 0.06, "PBE0-D3(BJ)": 0.17, "r²SCAN-D4": 0.13, "B2GP-PLYP-D3(BJ)": 0.11, "CCSD(T)": 0.01}, {"member": "e⁻ + SiI(OMe) → Si(OMe) + I⁻", "ωB97M-V": 0.23, "PBE0-D3(BJ)": 0.22, "r²SCAN-D4": 0.16, "B2GP-PLYP-D3(BJ)": 0.23, "CCSD(T)": 0.14}, {"member": "e⁻ + SiI(OMe)2 → Si(OMe)2 + I⁻", "ωB97M-V": -1.82, "PBE0-D3(BJ)": -1.43, "r²SCAN-D4": -1.37, "B2GP-PLYP-D3(BJ)": -1.56, "CCSD(T)": -1.73}, {"member": "e⁻ + SiI(OMe)3 → Si(OMe)3 + I⁻", "ωB97M-V": 0.7, "PBE0-D3(BJ)": 0.6, "r²SCAN-D4": 0.48, "B2GP-PLYP-D3(BJ)": 0.68, "CCSD(T)": 0.63}], "agreement": {"margin": 0.05, "all methods": {"on_each_member's_sign": {"agree": 3, "disagree": 0, "too_close_to_tell": 1}, "on_each_pair's_order": {"agree": 5, "disagree": 0, "too_close_to_tell": 1}}, "PBE0-D3(BJ) against ωB97M-V": {"on_each_member's_sign": {"agree": 4, "disagree": 0}, "on_each_pair's_order": {"agree": 5, "disagree": 0, "too_close_to_tell": 1}, "mean_difference": 0.0975, "mean_absolute_difference_as_percent_of_the_mean_size": 21.7, "mean_absolute_difference_in_changes_between_members_as_percent_of_their_mean_size": 20.6}, "r²SCAN-D4 against ωB97M-V": {"on_each_member's_sign": {"agree": 4, "disagree": 0}, "on_each_pair's_order": {"agree": 5, "disagree": 0, "too_close_to_tell": 1}, "mean_difference": 0.0575, "mean_absolute_difference_as_percent_of_the_mean_size": 28.8, "mean_absolute_difference_in_changes_between_members_as_percent_of_their_mean_size": 27.8}, "B2GP-PLYP-D3(BJ) against ωB97M-V": {"on_each_member's_sign": {"agree": 4, "disagree": 0}, "on_each_pair's_order": {"agree": 6, "disagree": 0}, "mean_difference": 0.0725, "mean_absolute_difference_as_percent_of_the_mean_size": 11.7, "mean_absolute_difference_in_changes_between_members_as_percent_of_their_mean_size": 11.5}, "CCSD(T) against ωB97M-V": {"on_each_member's_sign": {"agree": 3, "disagree": 0, "too_close_to_tell": 1}, "on_each_pair's_order": {"agree": 6, "disagree": 0}, "mean_difference": -0.03, "mean_absolute_difference_as_percent_of_the_mean_size": 10.7, "mean_absolute_difference_in_changes_between_members_as_percent_of_their_mean_size": 7.2}}}, {"quantity": "the threshold at 0 K of dissociative ionisation, in eV", "methods_and_checks": ["A threshold is the least energy that an electron has to bring for the parts at rest, with no barrier or resonance calculated, and a negative one means that the step gives out energy. Single points in PySCF, in a triple-zeta basis with diffuse functions (quadruple zeta for CCSD(T)), on ωB97X-D3(BJ) structures, with a shared spin–orbit shift and, unless the value is vertical, zero-point energy. A member may never have been made. Each ion has the lowest form that any start reached. Other isomers weren't searched for, and may lie lower. The check that follows covers only the members that are marked as within it. On 16 measured thresholds of dissociative ionisation (of halomethanes, three hydrides and three carbonyls), ωB97M-V is off by a mean of 0.25 eV (2.1%), which passes the limit of 3% that was set beforehand, as do its trends."], "members": [{"member": "e⁻ + SiI → Si⁺ + I + 2 e⁻", "ωB97M-V": 10.88, "PBE0-D3(BJ)": 11.33, "r²SCAN-D4": 11.43, "B2GP-PLYP-D3(BJ)": 11.02, "CCSD(T)": 11.07}, {"member": "e⁻ + SiI(OMe) → Si(OMe)⁺ + I + 2 e⁻", "ωB97M-V": 9.18, "PBE0-D3(BJ)": 9.54, "r²SCAN-D4": 9.54, "B2GP-PLYP-D3(BJ)": 9.29, "CCSD(T)": 9.29}, {"member": "e⁻ + SiI(OMe)2 → Si(OMe)2⁺ + I + 2 e⁻", "ωB97M-V": 9.7, "PBE0-D3(BJ)": 9.96, "r²SCAN-D4": 9.9, "B2GP-PLYP-D3(BJ)": 9.78, "CCSD(T)": 9.8}, {"member": "e⁻ + SiI(OMe)3 → Si(OMe)3⁺ + I + 2 e⁻", "ωB97M-V": 9.57, "PBE0-D3(BJ)": 9.74, "r²SCAN-D4": 9.7, "B2GP-PLYP-D3(BJ)": 9.58, "CCSD(T)": 9.59}], "agreement": {"margin": 0.05, "all methods": {"on_each_member's_sign": {"agree": 4, "disagree": 0}, "on_each_pair's_order": {"agree": 6, "disagree": 0}}, "PBE0-D3(BJ) against ωB97M-V": {"on_each_member's_sign": {"agree": 4, "disagree": 0}, "on_each_pair's_order": {"agree": 6, "disagree": 0}, "mean_difference": 0.31, "mean_absolute_difference_as_percent_of_the_mean_size": 3.2, "mean_absolute_difference_in_changes_between_members_as_percent_of_their_mean_size": 18.0}, "r²SCAN-D4 against ωB97M-V": {"on_each_member's_sign": {"agree": 4, "disagree": 0}, "on_each_pair's_order": {"agree": 6, "disagree": 0}, "mean_difference": 0.31, "mean_absolute_difference_as_percent_of_the_mean_size": 3.2, "mean_absolute_difference_in_changes_between_members_as_percent_of_their_mean_size": 27.2}, "B2GP-PLYP-D3(BJ) against ωB97M-V": {"on_each_member's_sign": {"agree": 4, "disagree": 0}, "on_each_pair's_order": {"agree": 6, "disagree": 0}, "mean_difference": 0.085, "mean_absolute_difference_as_percent_of_the_mean_size": 0.9, "mean_absolute_difference_in_changes_between_members_as_percent_of_their_mean_size": 8.0}, "CCSD(T) against ωB97M-V": {"on_each_member's_sign": {"agree": 4, "disagree": 0}, "on_each_pair's_order": {"agree": 6, "disagree": 0}, "mean_difference": 0.105, "mean_absolute_difference_as_percent_of_the_mean_size": 1.1, "mean_absolute_difference_in_changes_between_members_as_percent_of_their_mean_size": 9.9}}}, {"quantity": "the threshold at 0 K of dissociative attachment, with the electron on what remains, in eV", "methods_and_checks": ["A threshold is the least energy that an electron has to bring for the parts at rest, with no barrier or resonance calculated, and a negative one means that the step gives out energy. Single points in PySCF, in a triple-zeta basis with diffuse functions (quadruple zeta for CCSD(T)), on ωB97X-D3(BJ) structures, with a shared spin–orbit shift and, unless the value is vertical, zero-point energy. A member may never have been made. Each ion has the lowest form that any start reached. Other isomers weren't searched for, and may lie lower. Thresholds of attachment aren't checked against measurements."], "members": [{"member": "e⁻ + SiI → Si⁻ + I", "ωB97M-V": 1.71, "PBE0-D3(BJ)": 1.69, "r²SCAN-D4": 1.61, "B2GP-PLYP-D3(BJ)": 1.77, "CCSD(T)": 1.55}, {"member": "e⁻ + SiI(OMe) → Si(OMe)⁻ + I", "ωB97M-V": 2.79, "PBE0-D3(BJ)": 2.62, "r²SCAN-D4": 2.53, "B2GP-PLYP-D3(BJ)": 2.76, "CCSD(T)": 2.62}, {"member": "e⁻ + SiI(OMe)3 → Si(OMe)3⁻ + I", "ωB97M-V": 2.09, "PBE0-D3(BJ)": 2.27, "r²SCAN-D4": 2.26, "B2GP-PLYP-D3(BJ)": 2.3, "CCSD(T)": 2.13}], "agreement": {"margin": 0.05, "all methods": {"on_each_member's_sign": {"agree": 3, "disagree": 0}, "on_each_pair's_order": {"agree": 3, "disagree": 0}}, "PBE0-D3(BJ) against ωB97M-V": {"on_each_member's_sign": {"agree": 3, "disagree": 0}, "on_each_pair's_order": {"agree": 3, "disagree": 0}, "mean_difference": -0.00333, "mean_absolute_difference_as_percent_of_the_mean_size": 5.6, "mean_absolute_difference_in_changes_between_members_as_percent_of_their_mean_size": 32.4}, "r²SCAN-D4 against ωB97M-V": {"on_each_member's_sign": {"agree": 3, "disagree": 0}, "on_each_pair's_order": {"agree": 3, "disagree": 0}, "mean_difference": -0.0633, "mean_absolute_difference_as_percent_of_the_mean_size": 8.0, "mean_absolute_difference_in_changes_between_members_as_percent_of_their_mean_size": 39.8}, "B2GP-PLYP-D3(BJ) against ωB97M-V": {"on_each_member's_sign": {"agree": 3, "disagree": 0}, "on_each_pair's_order": {"agree": 3, "disagree": 0}, "mean_difference": 0.08, "mean_absolute_difference_as_percent_of_the_mean_size": 4.6, "mean_absolute_difference_in_changes_between_members_as_percent_of_their_mean_size": 22.2}, "CCSD(T) against ωB97M-V": {"on_each_member's_sign": {"agree": 3, "disagree": 0}, "on_each_pair's_order": {"agree": 3, "disagree": 0}, "mean_difference": -0.0967, "mean_absolute_difference_as_percent_of_the_mean_size": 5.6, "mean_absolute_difference_in_changes_between_members_as_percent_of_their_mean_size": 19.4}}}]}